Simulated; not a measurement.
{"formula": "SmNiB4", "space_group": "I4/mmm", "property": "orbital make-up of the electronic states", "method": {"name": "r²SCAN, with Löwdin's projections of the states", "program": "our DFT code", "known_error": "In our tests on 61 crystals, our DFT code and VASP agreed within 0.05 eV on a centre and 1 point on a share nine times in ten, but another choice of orbitals often changes a share by 10 to 60% of itself, and typically moves a centre by 0.1 eV, or by 0.3 for an early metal's d and 0.7 for a metal's p."}, "notes": ["Our DFT code projects the states on free atoms' orbitals, made orthogonal by Löwdin's method, and our own script averages over energy, so counts and shares are approximate.", "A shell's centre is the mean energy of the middle 80% of its filled states, over all its element's atoms, and its marks are the means around their 10% and 90% points. Its count includes its share of the bonds, so a formally empty shell has one too.", "Energies are from the Fermi level, and states are counted down to −12 eV, or −17 for Sm 5d and B 2p. A shell may have gaps between its marks, so its centre is a mean and needn't be a level. Weight in a distant band can pull a mark far out, and the centre too.", "Densities of states are of both spins, and are converged to about 5%, except beside narrow peaks and in dips. Those at the Fermi level are averaged over about 0.1 eV, so beside a steep edge they take in its tail.", "The rest of the states lies in shells that aren't named, such as most elements' outer s, or in no orbital, as between the atoms. Most metals' empty p shells aren't projected on, so their neighbours' counts and shares take in part of that weight.", "The d shell of Sm is wide enough to take in part of the neighbours' states, so its weight in the filled states and at the Fermi level can be too high.", "The remaining notes are on the crystal's structure and ground state.", "Sm is calculated as trivalent, with its 4f electrons held in the core, so their moment and levels are left out. Its PAW file is pslibrary's, regenerated with an added f projector that was set by agreement with VASP."], "structure": {"cell": {"a": 7.593, "c": 8.577}, "sites": [["Sm", "4d", 0, 0.5, 0.25], ["Sm", "4e", 0, 0, 0.295], ["Ni", "8i", 0.227, 0, 0], ["B", "16l", 0.2233, 0.3876, 0], ["B", "16m", 0.2338, 0.2338, 0.1518]], "relaxed_in": "r²SCAN", "starting_structure": "a calculated one from the Materials Project"}, "values": {"filled_shells": {"Sm 5d": {"electrons_per_atom": 2.0, "centre_eV": -3.94, "lower_mark_eV": -9.3, "upper_mark_eV": -0.7}, "Ni 3d": {"electrons_per_atom": 8.7, "centre_eV": -2.67, "lower_mark_eV": -4.3, "upper_mark_eV": -1.3}, "B 2p": {"electrons_per_atom": 2.5, "centre_eV": -4.76, "lower_mark_eV": -10.0, "upper_mark_eV": -1.5}}, "states_at_the_fermi_level_per_eV_per_atom": 0.29, "mean_states_per_eV_per_atom_in_ranges_from_the_fermi_level": {"−1.5 to 0 eV": 0.28, "−0.3 to 0 eV": 0.2, "0 to 0.3 eV": 0.35, "0 to 1.5 eV": 0.23}, "shares_at_the_fermi_level_percent": {"Ni 3d": 38, "B 2p": 33, "Sm 5d": 24, "the rest": 5}, "states_at_the_fermi_level_per_eV_per_atom_of_its_element": {"Sm 5d": 0.43, "Ni 3d": 0.66, "B 2p": 0.14}}, "ground_state": {"method": "r²SCAN", "program": "our DFT code", "energy_above_hull_meV_per_atom": 0, "magnetic_order_without_4f_moments": "none"}, "notes_on_the_results": {"notes": ["Within 1.5 eV of the Fermi level the density of states, per eV and atom and averaged over about 0.1 eV, is highest (0.50) at the lower end of that range. Within 1.5 eV of the Fermi level it is lowest (0.12) at +1.15 eV."]}, "run_times": {"this_property": ["Our DFT code, r²SCAN single point with density of states (24 atoms, 7×7×7 k-mesh, 12×12×12 k-mesh for the density of states): 32 s on 16 vCPUs (AMD EPYC)."]}}